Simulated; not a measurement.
{"material": "amorphous SiO₂/largely crystalline HfO₂ with an oxide layer of 50% Lu and 50% Mg", "family": "dipole layers between amorphous silica and largely crystalline hafnia", "design": {"dopant": "Mg", "codopant": "Lu", "share": 50}, "added_cations_1e14_per_cm2": {"Lu": 3.63, "Mg": 3.63}, "method": "Learned potentials made this structure. NEP89 quenched the two films, and PET-MAD relaxed them, and then, with every mass set to 25 u, melted the middle of the stack at 5000 K, held it at 3200 K for 4.5 ps, cooled it to 1400 K in 9 ps and then to 100 K, and relaxed it. r²SCAN at 500 eV (PAW, Γ point, dipole correction) then relaxed it for up to 12 steps, towards 0.12 eV/Å. Atoms tagged 0 stayed where the potentials put them, and those tagged 2 moved as one body. The undoped stacks' and crystalline oxides' values were calculated beforehand in the DFT code, with the same PAW files. A threshold shift is the vacuum step of a blank, which is the same stack with a layer of HfO₂, less this stack's.", "check_against_measurements": "This method missed its check: for six elements, differences between mean shifts were 0.32 V off, where 0.25 was allowed and predicting no change gives 0.44. That supports a large change's direction, and not its size. The other quantities are unchecked. No measured shift was compared for Lu.", "limits": "There is no silicon channel, gate metal or fixed charge, and the layer was put at the interface by hand. The potentials have no explicit long-range electrostatics. PET-MAD's energies favour large dipoles more than r²SCAN's do, so it probably exaggerates differences between layers. The slab's free faces can set its gap. The melt's height is fixed by an assumed volume for each oxide, which the added thickness mostly repeats.", "note": "This is one small glass. Its step scatters from glass to glass by 0.6 to 1.2 V, depending on the layer, so only the mean of many is a prediction. A state's shares are as the DFT code divides it among the atoms, and another division would give other shares.", "zero_of_the_shifts": "The blank only adds HfO₂ to HfO₂, which should shift nothing, yet its vacuum step lies 0.26 ± 0.05 V from that of the stack with no layer, for an unknown cause. So the zero of these shifts is unsure by about that much, and those from the blank were mostly more negative than the measured ones.", "threshold_shift_of_all_cells_V": {"mean": -0.289, "standard_error": 0.077, "cells": 128, "mean_from_the_stack_with_no_layer": -0.025}, "r2SCAN": {"vacuum_step_hafnia_less_silica_eV": -0.947, "slab_gap_eV": 4.53, "highest_filled_state_shares": {"O": 0.89, "Si": 0.0, "Hf": 0.03, "Lu": 0.07, "Mg": 0.0}, "lowest_empty_state_shares": {"O": 0.58, "Si": 0.06, "Hf": 0.24, "Lu": 0.07, "Mg": 0.04}, "threshold_shift_V": -0.029, "largest_force_left_eV_per_angstrom": 0.219, "dopants": {"Lu": {"effective_coordination_number": 4.73, "oxygen_bond_angstrom": 2.173, "share_of_its_oxygens_on_Si": 0.69, "share_of_its_oxygens_on_Hf": 0.44}, "Mg": {"effective_coordination_number": 4.0, "oxygen_bond_angstrom": 2.006, "share_of_its_oxygens_on_Si": 0.57, "share_of_its_oxygens_on_Hf": 0.5}}, "Si_O_Si_bridges": 40, "oxygens_on_one_Si": 16, "O_O_bonds": 0}, "structure_from_the_learned_potentials": {"cell_angstrom": [10.5, 10.5, 29.0], "elements": "O O O O O O Si O Si Si Si O O O O O Si Si Si O O O O O O Si Si Si O O O Si O O O O Si O O O O Si O O O O Si Si O O Si Si O O Si O O O O O Si Si Si Si O O O Si O O O Si O O Hf O O Hf O Hf O O O Hf O Hf O O O O Hf O Hf Hf Hf Hf O O O O O O Hf O O O Hf O Hf O O O O Hf O O Hf Hf O O O Hf O O Hf O Hf O O O Hf Hf O O O Hf Hf O O O O Hf O O O Lu Mg O Lu O O O O Lu O Mg Mg Lu O Mg O O", "tags": "101110011011010001010010011000100001011110010000100011110011111001010101211122122221221112212111211211222111121122221212211221122111221221112221111111111111111111", "positions_angstrom": [[7.798, 2.152, 10.592], [5.072, 6.774, 6.766], [5.971, 5.77, 10.147], [9.897, 6.254, 12.242], [0.508, 8.659, 12.331], [7.881, 7.636, 6.428], [1.552, 8.604, 6.771], [4.366, 7.477, 10.129], [4.319, 5.814, 9.985], [4.148, 9.952, 6.603], [9.048, 9.93, 15.977], [2.269, 6.845, 12.649], [2.979, 3.093, 6.673], [3.584, 2.02, 12.727], [3.766, 5.393, 8.495], [9.77, 1.144, 8.86], [4.413, 2.364, 6.904], [8.156, 9.198, 10.77], [8.202, 1.289, 9.264], [3.636, 4.988, 11.247], [1.189, 4.68, 8.255], [5.832, 3.13, 6.596], [0.657, 0.878, 12.682], [2.469, 7.542, 7.635], [9.342, 5.638, 5.707], [0.014, 7.464, 11.34], [4.272, 0.691, 12.122], [9.357, 4.074, 6.154], [6.7, 7.83, 8.62], [0.802, 9.751, 7.634], [0.966, 6.731, 10.191], [0.252, 5.694, 9.116], [4.373, 0.968, 6.056], [9.897, 6.681, 8.115], [2.63, 5.498, 6.172], [6.78, 8.36, 11.15], [3.447, 0.871, 9.057], [9.698, 0.853, 15.77], [0.591, 10.067, 10.323], [5.918, 0.987, 12.066], [9.337, 5.401, 15.237], [7.42, 2.819, 6.876], [1.883, 1.278, 8.874], [1.18, 4.348, 12.031], [0.444, 3.66, 6.066], [4.423, 2.023, 8.493], [1.805, 4.212, 6.798], [0.62, 0.262, 8.874], [2.173, 1.465, 15.434], [3.784, 10.035, 8.196], [9.432, 7.019, 6.575], [6.34, 7.835, 7.042], [4.279, 9.97, 13.226], [9.871, 4.723, 10.082], [6.032, 7.436, 10.041], [4.275, 6.785, 14.56], [8.34, 2.939, 5.468], [7.462, 1.465, 7.809], [8.885, 10.118, 11.917], [3.762, 0.465, 10.605], [2.445, 5.318, 12.445], [10.095, 4.731, 11.688], [5.554, 6.319, 15.374], [3.541, 6.37, 7.221], [8.438, 3.956, 7.552], [7.757, 10.238, 9.611], [2.795, 9.296, 5.898], [7.088, 2.201, 12.091], [5.598, 9.187, 6.478], [9.247, 8.042, 10.459], [0.24, 7.899, 6.032], [0.06, 10.176, 11.876], [7.875, 3.057, 21.514], [8.568, 9.716, 17.502], [2.451, 6.573, 19.458], [9.166, 4.81, 19.961], [7.874, 10.058, 21.514], [4.036, 1.303, 22.011], [3.782, 9.941, 17.735], [1.371, 6.552, 23.106], [7.918, 1.305, 23.471], [10.403, 6.554, 21.712], [10.402, 3.054, 21.714], [8.405, 3.027, 19.246], [2.666, 4.803, 23.482], [1.371, 3.052, 23.107], [3.821, 8.318, 19.884], [10.013, 8.589, 15.706], [7.801, 9.449, 15.022], [7.918, 4.804, 23.469], [6.625, 3.052, 23.101], [3.751, 6.57, 17.869], [9.288, 4.803, 21.998], [2.498, 3.292, 19.149], [5.184, 4.929, 18.253], [8.041, 10.151, 19.34], [0.225, 1.302, 23.527], [1.416, 6.262, 16.332], [9.207, 1.225, 19.901], [5.479, 1.302, 23.532], [4.388, 3.034, 18.126], [1.209, 10.253, 17.383], [1.371, 10.052, 23.107], [0.224, 4.804, 23.528], [2.625, 6.556, 21.525], [6.182, 6.774, 19.023], [0.048, 4.776, 16.736], [1.838, 3.583, 17.22], [5.185, 1.107, 18.125], [10.401, 10.052, 21.715], [1.468, 1.58, 18.954], [3.887, 1.088, 19.783], [5.149, 10.052, 21.719], [6.625, 6.551, 23.1], [2.666, 1.306, 23.483], [5.478, 8.301, 23.532], [5.026, 8.212, 18.219], [9.288, 1.303, 21.999], [1.347, 4.971, 19.266], [2.623, 3.057, 21.523], [7.876, 6.556, 21.514], [8.146, 6.417, 19.338], [3.902, 4.881, 19.87], [2.666, 8.305, 23.48], [4.038, 8.302, 22.009], [8.822, 8.296, 19.852], [1.244, 8.297, 16.658], [5.478, 4.802, 23.532], [7.917, 8.304, 23.468], [6.087, 7.482, 16.425], [2.354, 10.205, 19.194], [0.734, 1.75, 16.811], [0.224, 8.301, 23.529], [5.149, 3.052, 21.719], [7.009, 1.611, 18.679], [6.625, 10.051, 23.101], [9.289, 8.302, 21.998], [1.478, 8.19, 18.763], [7.051, 4.434, 18.584], [6.121, 9.759, 18.87], [5.15, 6.552, 21.717], [4.036, 4.802, 22.01], [2.623, 10.058, 21.524], [9.676, 3.133, 17.727], [6.891, 5.863, 14.58], [1.504, 2.473, 13.726], [3.38, 0.036, 15.783], [3.008, 4.457, 13.734], [8.31, 7.146, 15.781], [2.57, 8.828, 15.363], [9.144, 6.364, 17.602], [6.411, 3.628, 12.451], [9.215, 3.705, 12.484], [6.35, 0.238, 14.302], [4.993, 4.989, 16.199], [3.055, 5.412, 15.588], [4.532, 3.707, 12.649], [8.139, 4.008, 14.185], [7.669, 1.814, 13.604], [3.232, 8.19, 13.648], [0.214, 3.296, 15.27], [5.279, 0.768, 16.047]]}, "structure_after_r2SCAN": {"cell_angstrom": [10.5, 10.5, 29.0], "elements": "O O O O O O Si O Si Si Si O O O O O Si Si Si O O O O O O Si Si Si O O O Si O O O O Si O O O O Si O O O O Si Si O O Si Si O O Si O O O O O Si Si Si Si O O O Si O O O Si O O Hf O O Hf O Hf O O O Hf O Hf O O O O Hf O Hf Hf Hf Hf O O O O O O Hf O O O Hf O Hf O O O O Hf O O Hf Hf O O O Hf O O Hf O Hf O O O Hf Hf O O O Hf Hf O O O O Hf O O O Lu Mg O Lu O O O O Lu O Mg Mg Lu O Mg O O", "tags": "101110011011010001010010011000100001011110010000100011110011111001010101211122122221221112212111211211222111121122221212211221122111221221112221111111111111111111", "positions_angstrom": [[7.878, 2.212, 10.515], [5.072, 6.774, 6.766], [6.012, 5.739, 10.081], [9.915, 6.187, 12.214], [0.491, 8.604, 12.297], [7.881, 7.636, 6.428], [1.552, 8.604, 6.771], [4.396, 7.435, 10.195], [4.358, 5.771, 9.978], [4.148, 9.952, 6.603], [9.32, 9.56, 15.578], [2.325, 6.768, 12.58], [2.979, 3.093, 6.673], [3.823, 1.994, 12.696], [3.766, 5.393, 8.495], [9.77, 1.144, 8.86], [4.413, 2.364, 6.904], [8.17, 9.169, 10.723], [8.202, 1.289, 9.264], [3.67, 4.914, 11.189], [1.189, 4.68, 8.255], [5.832, 3.13, 6.596], [0.708, 0.837, 12.549], [2.469, 7.542, 7.635], [9.342, 5.638, 5.707], [0.002, 7.412, 11.32], [4.45, 0.672, 12.032], [9.357, 4.074, 6.154], [6.7, 7.83, 8.62], [0.802, 9.751, 7.634], [0.976, 6.722, 10.17], [0.252, 5.694, 9.116], [4.373, 0.968, 6.056], [9.897, 6.681, 8.115], [2.63, 5.498, 6.172], [6.792, 8.344, 11.151], [3.447, 0.871, 9.057], [9.79, 0.563, 15.572], [0.594, 9.983, 10.268], [6.077, 0.911, 11.866], [9.974, 5.209, 14.951], [7.42, 2.819, 6.876], [1.883, 1.278, 8.874], [1.205, 4.29, 11.887], [0.444, 3.66, 6.066], [4.423, 2.023, 8.493], [1.805, 4.212, 6.798], [0.62, 0.262, 8.874], [2.338, 1.037, 15.105], [3.784, 10.035, 8.196], [9.432, 7.019, 6.575], [6.34, 7.835, 7.042], [4.461, 9.896, 13.087], [9.835, 4.73, 10.04], [6.059, 7.4, 10.043], [4.884, 6.397, 13.812], [8.34, 2.939, 5.468], [7.462, 1.465, 7.809], [8.899, 10.088, 11.87], [3.773, 0.451, 10.587], [2.456, 5.239, 12.343], [10.103, 4.668, 11.638], [6.014, 5.958, 14.867], [3.541, 6.37, 7.221], [8.438, 3.956, 7.552], [7.76, 10.227, 9.588], [2.795, 9.296, 5.898], [7.148, 2.248, 11.987], [5.598, 9.187, 6.478], [9.227, 7.982, 10.438], [0.24, 7.899, 6.032], [0.078, 10.112, 11.818], [8.192, 2.675, 21.019], [8.806, 9.083, 17.032], [2.768, 6.218, 18.947], [9.431, 4.436, 19.487], [8.191, 9.676, 21.02], [4.353, 0.921, 21.517], [4.039, 9.622, 17.3], [1.688, 6.17, 22.612], [8.235, 0.923, 22.977], [10.72, 6.172, 21.218], [10.719, 2.672, 21.22], [8.653, 2.644, 18.817], [2.982, 4.421, 22.988], [1.688, 2.67, 22.612], [4.168, 7.907, 19.391], [10.418, 8.358, 15.225], [8.134, 9.103, 14.556], [8.235, 4.423, 22.975], [6.942, 2.67, 22.606], [4.081, 6.208, 17.337], [9.605, 4.422, 21.504], [2.866, 2.903, 18.706], [5.501, 4.576, 17.732], [8.34, 9.753, 18.849], [0.542, 0.921, 23.032], [1.777, 6.021, 16.215], [9.502, 0.826, 19.4], [5.796, 0.92, 23.038], [4.716, 2.68, 17.638], [1.38, 9.905, 17.067], [1.688, 9.67, 22.612], [0.541, 4.422, 23.034], [2.942, 6.174, 21.031], [6.475, 6.415, 18.484], [0.468, 4.508, 16.583], [2.137, 3.171, 16.821], [5.482, 0.743, 17.669], [10.718, 9.67, 21.221], [1.769, 1.234, 18.583], [4.188, 0.777, 19.334], [5.466, 9.671, 21.225], [6.942, 6.17, 22.606], [2.983, 0.924, 22.989], [5.795, 7.92, 23.037], [5.326, 7.883, 17.686], [9.605, 0.921, 21.505], [1.647, 4.608, 18.765], [2.94, 2.675, 21.029], [8.193, 6.175, 21.019], [8.413, 6.059, 18.898], [4.224, 4.532, 19.366], [2.983, 7.923, 22.986], [4.354, 7.92, 21.515], [9.128, 7.922, 19.401], [1.581, 8.049, 16.27], [5.795, 4.421, 23.037], [8.234, 7.922, 22.974], [6.353, 7.197, 15.903], [2.652, 9.854, 18.793], [0.952, 1.382, 16.519], [0.541, 7.92, 23.034], [5.466, 2.671, 21.225], [7.333, 1.214, 18.153], [6.942, 9.67, 22.607], [9.606, 7.921, 21.504], [1.803, 7.879, 18.387], [7.354, 4.058, 18.049], [6.408, 9.399, 18.408], [5.467, 6.17, 21.223], [4.353, 4.42, 21.516], [2.94, 9.677, 21.03], [9.966, 2.808, 17.368], [7.452, 5.387, 14.424], [1.767, 2.314, 13.536], [3.731, -0.27, 15.22], [2.98, 4.383, 13.653], [8.758, 6.835, 15.41], [3.077, 8.369, 15.074], [9.522, 6.033, 17.26], [6.4, 3.608, 12.22], [9.286, 3.564, 12.391], [6.696, -0.035, 13.916], [5.289, 4.694, 15.673], [3.417, 5.448, 15.328], [4.658, 3.796, 12.772], [8.82, 3.504, 14.359], [7.768, 1.741, 13.439], [3.701, 7.932, 13.261], [0.357, 2.934, 15.018], [5.598, 0.432, 15.64]]}, "run_times": ["melt and quench of 2 cells with the learned potential PET-MAD, 64 runs (162 atoms): 2,270 to 4,951 s each on 4 vCPUs (AMD EPYC, Intel Xeon).", "r²SCAN relaxation, 128 runs (162 atoms): 87 to 965 s each on 16 vCPUs (AMD EPYC, Intel Xeon).", "HSE06 single point, 4 runs (162 atoms): 624 to 1,263 s each on 16 vCPUs (AMD EPYC, Intel Xeon)."]}